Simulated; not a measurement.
{"formula": "Be4Si2O7(OH)2", "space_group": "Cmc2_1", "property": "the elastic constants, and the bulk, shear and Young's moduli", "method": {"name": "small strains, starting from the crystal as relaxed in rVV10", "program": "VASP 6.6.1", "run_in": "rVV10", "as_run": ["VASP strained the relaxed crystal, in rVV10."], "in_general": "The cell is strained slightly along each independent direction, its atoms are relaxed, and the elastic constants are read from the stresses, in the ground state's own method and magnetic order. The moduli are Hill's means for a dense polycrystal at 0 K. They say how a perfect crystal gives at first, and nothing of when it yields or breaks. Our DFT code, VASP or ABINIT gives the forces and stresses, and our own scripts fit the constants to them. Outside our DFT code they also relax the atoms, and they correct VASP's stress for its cutoff."}, "notes": ["VASP strained the relaxed crystal, in rVV10."], "structure": {"cell": {"a": 8.761, "b": 15.286, "c": 4.609}, "sites": [["Be", "8b", 0.1714, 0.0537, 0], ["Be", "8b", 0.1729, 0.279, 0.4953], ["H", "4a", 0, 0.1363, 0.7909], ["H", "4a", 0, 0.1971, 0.279], ["Si", "8b", 0.1743, 0.3866, 0.9966], ["O", "4a", 0, 0.0922, 0.9447], ["O", "4a", 0, 0.2407, 0.4348], ["O", "4a", 0, 0.419, 0.9309], ["O", "8b", 0.2044, 0.2903, 0.8453], ["O", "8b", 0.2061, 0.0429, 0.3503], ["O", "8b", 0.2076, 0.3758, 0.3459]], "relaxed_in": "rVV10", "starting_structure": "a measured one from the Crystallography Open Database"}, "values": {"bulk_modulus_in_GPa": 74, "shear_modulus_in_GPa": 74, "Young's_modulus_in_GPa": 166}, "notes_on_the_results": {"notes": ["Elastic constants in GPa (atoms relaxed under strains of about 1%, x along a and y in the plane of a and b): C₁₁ = 209, C₁₂ = 11.2, C₁₃ = 25.2, C₂₂ = 143, C₂₃ = 13.2, C₃₃ = 228, C₄₄ = 90.0, C₅₅ = 55.0, C₆₆ = 59.9.", "A polycrystal, by Hill's mean: bulk modulus 73.5 GPa, shear modulus 74.1 GPa, Young's modulus 166 GPa, Poisson's ratio 0.12."]}, "run_times": {"this_calculation": ["The learned potential PET-OMat, finite-difference Hessian to precondition DFT's relaxation, 7 runs (34 atoms): 15 to 25 s each on 4 vCPUs (AMD EPYC), summing to 2.6 min.", "VASP, rVV10 relaxation in a fixed cell for the elastic constants, 7 runs (34 atoms, 64 k-points): from 2.8 min (2 steps) to 12 min (4 steps) on 32 vCPUs, summing to 44 min.", "Together these used 24 vCPU-hours."]}}